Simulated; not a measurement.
{"formula": "FeNi3Cu4", "space_group": "C2/m", "property": "magnetocrystalline anisotropy and orbital moments", "method": {"name": "r²SCAN with spin–orbit coupling, in the projected form, by second variation, summed by tetrahedra", "program": "dft", "known_error": "On 20 ferromagnetic metals in our tests, given their measured structures and orders, it had the measured easy direction for 16 and the anisotropy constant within a factor of two for 10, but another order can reverse its sign. r²SCAN has no unique form for spins that can tilt. On 60 random magnets with small cells, in the DFT code but with smearing, older PAW data and coarser k-meshes, the spin–orbit part in its multicollinear form, which we trust less, differed from the projected form's by a median of 21%, and had the other sign for 6. In the projected form, second variation came within 10% of self-consistent runs for 56 of the 58 of those that had both."}, "notes": ["These values belong to the calculated collinear order, which may well not be the real one, and another order would have others.", "The anisotropy is for 0 K, and includes the dipolar energy. We haven't tested the orbital moments against measurements.", "The remaining notes are on the crystal's structure and ground state.", "r²SCAN puts the magnetic metals Cr, Fe and Co too low in energy beside many of their compounds, so one that has been made can seem unstable, most of all where that element is among its competing phases.", "r²SCAN can give a metal moments that are too large, or that the real one lacks, and can choose the wrong order."], "caution": "Some of these results are doubtful; see the notes after them.", "values": {"anisotropy_constant_MJ_per_m3": 0.33, "anisotropy_energy_meV_per_magnetic_atom": 0.045, "easy_axis": "b", "hard_axis": "[0.18 0 1]", "direction_is_clear_of_the_k_point_error": true, "orbital_moments_μB": {"spins along b": {"Fe": 0.051, "Ni1": 0.042, "Ni2": 0.046, "Cu2": 0.003}, "spins along [−0.42 0 1]": {"Fe": 0.057, "Ni1": 0.043, "Ni2": 0.04, "Cu2": 0.002}}}, "structure": {"cell": {"a": 16.477, "b": 2.511, "c": 4.33, "beta": 95.71}, "sites": [["Fe", "2a", 0, 0, 0], ["Ni", "2d", 0, 0.5, 0.5], ["Ni", "4i", 0.1215, 0, 0.3632], ["Cu", "4i", 0.2523, 0, 0.7473], ["Cu", "4i", 0.3732, 0, 0.1374]], "relaxed_in": "r²SCAN", "starting_structure": "a calculated one from the Alexandria database"}, "ground_state": {"method": "r²SCAN", "program": "dft", "energy_above_hull_meV_per_atom": 91, "magnetic_order": "antiferromagnetic", "kind_of_order_is_decided_in_this_method": false}, "notes_on_the_results": {"notes": ["In the calculated order, spins are parallel out to 4.36 Å, and opposed in all of the Ni2–Ni2 pairs at 4.46 Å and in none at 4.84 Å. An element's sites are numbered as they come in the structure. The real crystal's pattern can be another.", "Spin–orbit coupling is added to the collinear state by second variation. In r²SCAN the spin moments within atomic spheres are Fe ±3.05, Ni1 ±0.74, Ni2 ±0.54 μB. The magnetic atoms are taken to be those of Fe, Ni1 and Ni2.", "The easiest direction is b. Spins along [−0.42 0 1] cost 0.045 meV per magnetic atom more, and along [0.18 0 1], the hardest, 0.093. The barrier between the first two is K = 0.325 MJ/m³, to within about 0.019 from the k-points and how they are summed.", "In meV per magnetic atom, the energy along [−0.42 0 1] less that along b is made of +0.004 from spin–orbit coupling in second variation with smearing, +0.000 from removing the smearing and +0.040 from the dipolar fields between the atoms (without a sample's shape). Half the change in each element's spin–orbit energy is Fe −0.043, Ni +0.049, Cu −0.001. That splits what two elements cause together equally between them, and would add up to the first part if second order were exact.", "Orbital moments are means over a site's atoms, projected on orthogonalised (Löwdin) atomic orbitals, in second variation, and positive where parallel to the atom's spin.", "The elements' parts nearly cancel, so second variation may be far off a self-consistent result.", "The dipolar part is summed over the spin density of the run without spin–orbit coupling. It leaves out each atom's field on itself, taking an atom to be all the points that lie nearest to it.", "In its projected form, r²SCAN sees the spin density only along the direction that is being tested, so a tilt of the spins away from that direction has no exchange field.", "The finest k-mesh has 1,920 points. The directions' energies are summed on it by tetrahedra, which have no smearing but converge more slowly with the k-mesh. The density, the spin and orbital moments and the elements' shares have a Gaussian smearing of 0.1 eV. The PAW data and the cutoff, of 561 eV, are the defaults of the DFT code.", "The remaining notes are on the crystal's structure and ground state.", "The magnetic order is undecided, since the lowest states are too close to rank with confidence."]}, "run_times": {"this_property": ["r²SCAN single point (16 atoms, 240 k-points, spin-polarised): 37 s on 8 vCPUs (Intel Xeon).", "NumPy and SciPy, dipolar sum over the spin density: 5 s on 8 vCPUs (Intel Xeon).", "r²SCAN single point with force-theorem magnetic anisotropy, continued from the converged state (16 atoms, 240 k-points, 1,920-point k-mesh for the non-self-consistent bands, spin-polarised): 13 min on 8 vCPUs (Intel Xeon).", "Together these used 1.8 vCPU-hours."]}}